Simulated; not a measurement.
{"formula": "AgNiTiS3", "space_group": "P2_1/m", "property": "magnetic ordering temperature, exchange couplings and magnons", "method": {"name": "r²SCAN linear response, with a classical Monte Carlo", "program": "The DFT code and UppASD 6.0.2"}, "notes": ["The spins are turned slightly, with all the electrons free to relax, and the energy is mapped on E = −Σ J e·e over pairs of unit vectors, so a positive J favours parallel spins.", "The model leaves out anisotropy, which can hold a collinear order against a small gain.", "The Curie–Weiss temperature is much rougher than an ordering temperature, and can have the wrong sign where couplings compete.", "A coupling's neighbours are the number of such pairs that an atom of its first site has, on average.", "An element's sites are numbered as they come in the structure.", "The remaining notes are on the crystal's structure and ground state.", "Without a U, r²SCAN can turn an insulating sulfide or selenide with moments into a metal, as r²SCAN did GaV₄S₈ in our tests, though most such metals had no gap in HSE06 either.", "r²SCAN can give a metal moments that are too large, or that the real one lacks, and can choose the wrong order."], "caution": "Some of these results are doubtful; see the notes after them.", "values": {"curie_temperature_K": null, "mean_field_temperature_K": null, "curie_weiss_temperature_K": 134, "model_keeps_the_order": false, "magnon_bandwidth_meV": null, "mean_spins_with_what_they_induce_μB": {"Ni": 0.81}, "chief_couplings": [{"pair": "Ni–Ni", "distance_Å": 2.55, "neighbours": 2, "J_meV": 29.0}, {"pair": "Ni–Ni", "distance_Å": 3.45, "neighbours": 2, "J_meV": -8.1}, {"pair": "Ni–Ni", "distance_Å": 5.51, "neighbours": 2, "J_meV": -10.3}, {"pair": "Ni–Ni", "distance_Å": 6.91, "neighbours": 2, "J_meV": -6.1}, {"pair": "Ni–Ni", "distance_Å": 8.84, "neighbours": 2, "J_meV": 13.0}, {"pair": "Ni–Ni", "distance_Å": 8.96, "neighbours": 2, "J_meV": 1.0}, {"pair": "Ni–Ni", "distance_Å": 11.21, "neighbours": 2, "J_meV": -0.9}, {"pair": "Ni–Ni", "distance_Å": 13.82, "neighbours": 2, "J_meV": -2.6}]}, "structure": {"cell": {"a": 7.764, "b": 3.454, "c": 8.391, "beta": 106.67}, "sites": [["Ag", "2e", 0.1193, 0.25, 0.139], ["Ni", "2e", 0.4234, 0.25, 0.8913], ["Ti", "2e", 0.8032, 0.25, 0.3387], ["S", "2e", 0.3881, 0.25, 0.6233], ["S", "2e", 0.7211, 0.25, 0.0338], ["S", "2e", 0.9534, 0.25, 0.6498]], "relaxed_in": "r²SCAN", "starting_structure": "a calculated one from the Alexandria database"}, "ground_state": {"method": "r²SCAN", "program": "dft", "energy_above_hull_meV_per_atom": 84, "magnetic_order": "ferromagnetic", "kind_of_order_is_decided_in_this_method": false}, "notes_on_the_results": {"notes": ["In this calculation it is a metal. The moment on S2 (0.13 μB) counts as induced, and not as a spin. Induced moments are by Hirshfeld's partitioning.", "All of one atom's couplings add up to: Ni +34.7 meV. The model fades them out between 12 and 24 Å, and each sum is of the faded ones, though the chief couplings are given whole.", "Cooled in UppASD, the model ends in a spiral or canted state, 26 meV per spin below this order. That gain is 60.0% of the cooled state's energy. In that state the Ni–Ni pairs at 2.55 Å that are parallel in this order have a mean cosine of +0.44, and the Ni–Ni pairs at 5.51 Å that are parallel in this order have a mean cosine of −0.98.", "In a classical Monte Carlo (UppASD) the cooled state orders at 115 K, against 323 K in mean field. Since that state isn't the collinear order that was calculated, neither of its temperatures is given as a value. Couplings from small turns may not hold so far from the calculated order, so they suggest only that turning some spins would lower it. Its couplings of over a twentieth of the strongest join the spins only into chains. The Monte Carlo's figure then rests on what little holds the order together, and on the shape of the sample that was simulated, so it isn't given as a value. Whether and where the real crystal orders would also depend on quantum fluctuations and on the anisotropy, which is left out.", "The response is on a k-mesh of 432 points, with a smearing of 0.1 eV.", "A metal's distant couplings converge slowly. In our test on 142 metals of up to 16 atoms, by the force theorem, a k-mesh 1.5 times as fine, with the couplings faded out by 36 Å, changed the mean-field temperature by a median 1%. It changed those stiffnesses and magnon speeds that we would give as values by a median 3%, and one in ten by over 14%, and it reversed the order's stability against small turns in 9 of the metals.", "The remaining notes are on the crystal's structure and ground state.", "Started from a learned potential's guess instead, DFT relaxes the crystal into another form, with space group P2_1/m and 20.78 Å³ per atom, which is 25 meV per atom lower, and which the energy above the hull doesn't count.", "The magnetic order is undecided, since the lowest states are too close to rank with confidence."]}, "run_times": {"this_property": ["r²SCAN single point (12 atoms, 72 k-points, spin-polarised, light settings): 42 s on 4 vCPUs (Intel Xeon).", "r²SCAN single point with exchange couplings (12 atoms, 432 k-points, spin-polarised): 15 min on 16 vCPUs (Intel Xeon).", "UppASD, classical Heisenberg Monte Carlo temperature scan with the model's ground state (2 spins and 528 couplings per cell, supercells of some thousands of spins): 6.5 min on 2 vCPUs (AMD EPYC).", "Together these used 4.2 vCPU-hours."]}}